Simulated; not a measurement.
{"property": "core-level binding energies and their shifts (XPS)", "surface": "hydroxylated hexagonal La₂O₃(0001), with 10.0 OH per nm²", "species": "ClF3 (chlorine trifluoride), after a reaction on the surface. It is split into ClF2 (bonded to the surface's La) and F (bonded to the surface's La). Within the adsorbate 1 Cl–F bond opened. Within the slab 3 La–O bonds opened and 2 La–O and 1 O–O bonds formed.", "structure_from": "r²SCAN+rVV10 in our DFT code relaxed it, after a search with a learned potential. That search was for the whole adsorbate and met this product on the way, so other products may lie lower, and the barrier to it wasn't calculated. In that functional it lies at -4.95 eV from the clean slab and the free adsorbate.", "series": ["Core levels of the products of the adsorption of fluorinating gases on hydroxylated hexagonal La₂O₃(0001), with 10.0 OH per nm², changing the gas", "Core levels of the products of the adsorption of the compounds MF3 on hydroxylated hexagonal La₂O₃(0001), with 10.0 OH per nm², changing the central atom M", "Core levels of the products of the adsorption of ClF3 on hydroxylated crystalline oxides, changing the oxide"], "slab": "The slab was cut from the bulk crystal, with 2 layers of five planes, of which the lowest is held. Water was split on it, at places that were sought with the learned potential PET-MAD and ranked in r²SCAN+rVV10. Its top layer is an oxyhydroxide, with one OH in twelve buried. Its back is bare and relaxed. Here its cell has 60 O, 36 La, 12 H, Cl and 3 F in all, on 1.20 nm², which makes 0.83 of the added species per nm². The ending has many forms. This is the lowest that a search found in this cell, and an adsorbate may bring about a lower one. The clean face is metastable, as a rearranged form of a slab of 108 atoms lies about 0.2 eV lower in r²SCAN+rVV10.", "definition": "A binding energy is the energy that takes one electron out of that atom's core shell, with the other electrons relaxed and the nuclei held, as in the main line of an X-ray photoelectron spectrum (XPS). It counts from the clean face's vacuum level, with the substrate's own lines held where they are on the clean face, as spectra are aligned in practice. A measured spectrum counts from the sample's Fermi level, and so lies several eV lower, so it's the distances between the lines here, the substrate's included, that compare with one. A shift is this line less the other, so that a positive one is a higher binding energy. Its initial-state part is the change in the depth of the shell's Kohn–Sham level without a hole, and its final-state part is the rest, which is negative where the hole is better screened. Satellites, multiplets and vibrations are left out.", "method": "Plane-wave PAW DFT in VASP 6.6.1, in r²SCAN, HSE06 and PBEsol, all on that one structure, with a cutoff of 450 eV, real-space projectors, Gaussian smearing of 0.05 eV, the Γ point, and the Coulomb kernel cut off across the vacuum. The PAW files are O, La, H, Cl_GW and F. Each energy is the difference of two self-consistent total energies, with and without the hole (ΔSCF). The hole is spherical and has no spin, and the rest of the core is frozen. The runs have no spin. The electron leaves the slab. Our own classical correction turns the thin slab, with a hole in every cell, into a thick solid with one hole. It treats the hole as a charge in a layered dielectric (after Komsa and Pasquarello, Phys. Rev. Lett. 110, 095505, 2013), whose permittivity is the slab's own answer to a field in r²SCAN. With a hole the bands' fillings are held, with few or no empty bands, so VASP's warnings of too few bands and of their order are expected. The energy is minimised until a step gains under 3 meV, or for at most 16 steps (twice, if those still gain over 30), in PBEsol from the ground state's orbitals, and then in each other functional from the last one's. That aims at the state which grows out of the ground state, though where the hole pulls an empty level down, electrons can drift into it. Charges are Bader's, from critic2, and count the hole's own. They're only a rough guide to a shift, since a hole makes its atom's basin swell, and the border between two atoms of one element moves easily. So a species' gain of Bader electrons overstates what the hole draws from the slab, most of all where its atom is bonded to the surface. A bond here is a distance within about 0.4 Å of the sum of two covalent radii.", "scale": "The calculation gives only differences, so each functional is made to match one measured line of each element, which no shift depends on: F 1s at 694.31 eV in HF gas (as given by Beach, 1985); Cl 2p3/2 at 207.39 eV in HCl gas (as given by Beach, 1985); O 1s at 539.9 eV in H2O gas (as given by Ozaki et al., 2016).", "known_errors": "Our lab check was on OH, water and small molecules on oxides, half of them on TiO₂. r²SCAN missed 14 measured shifts between two lines of one element in one sample by 0.30 eV on average, or 11% of their mean size (HSE06 by 0.31 eV and PBEsol by 0.29 eV), and by 1.1 at most, and had the right sign in 14 of the 14 of 0.2 eV or more. It missed 4 distances between lines of unlike elements by 0.34 eV on average, or 0.16% (HSE06 by 0.26 eV and PBEsol by 0.53 eV), and by 0.5 at most. That met our own marks. It had no case like this one, with such a species on this sort of substrate, so these values' errors may be larger. On the molecules by which we chose the PAW files, r²SCAN's shifts differed on average from those of all-electron PySCF, whose whole core relaxes, by 0.03 eV for F (3%; 8 molecules; 0.01 eV in the final-state part alone), 0.09 eV for Cl (3%; 7 molecules; 0.03 eV in the final-state part alone) and 0.03 eV for O (2%; 8 molecules; 0.05 eV in the final-state part alone). In tests on a few insulators and semiconductors, a line moved by 0.03 eV on average and 0.16 at most with the holes twice as far apart, at the same coverage (21 holes, in PBEsol); by 0.03 eV on average and 0.10 at most with a thicker slab (9 holes, in PBEsol); by 0.01 eV on average and 0.08 at most with a finer k-mesh (15 holes, in PBEsol); by 0.03 eV on average and 0.13 at most with a cutoff of 600 eV and exact projectors (9 holes, in r²SCAN). Between our thin slabs of one compound, the distance of the substrate's own lines from each other varies by up to about 0.4 eV (0.7 in SrTiO₃). No shift of a surface species from a free molecule was checked against measurements, and such a one also has the error of the face's vacuum level. The lines are for this coverage, and include the field of the species in the other cells. In three PBEsol tests outside metals, a quarter of the coverage moved a line by 0.14 to 0.37 eV, or 14 to 27% of the species' change to the vacuum level. A line also depends on its structure: bonds 0.02 Å shorter moved one molecule's Hf 4f by 0.22 eV.", "not_calculated": "La's line, which charge transfer splits in two. The lines of 1 further sort of atom in or beside the species.", "substrate": {"about": "Its own lines are of a hole on one atom near the clean slab's middle, which is only 6 Å under its outermost atoms, moved by their initial-state shifts to the mean of that element's atoms there.", "doubt": "The energy of the hole in O was slow to settle, so such a line, and the shifts from it, are less sure.", "binding_energy_eV": {"O 1s": {"r²SCAN": 532.08, "HSE06": 532.0, "PBEsol": 532.34}}, "standard_deviation_of_those_atoms'_levels_in_r²SCAN_eV": {"O": 0.11}, "electronic_permittivity_in_the_slab's_middle_in_r²SCAN": 4.2, "change_of_the_vacuum_level_from_the_clean_face's_in_r²SCAN_eV": 1.3}, "lines": [{"line": "F 1s", "atom": "F1", "which_is": "F, bonded to 3 La of the surface", "atoms_like_it_with_itself": 1, "bond_lengths_ang": {"surface La": [2.42, 2.44, 2.63]}, "height_over_the_clean_face's_outermost_heavy_atom_ang": -0.8, "doubt": "Its energy was slow to settle, as La₂O₃'s is without a hole too, and so is a little less sure.", "binding_energy_eV": {"r²SCAN": 687.49, "HSE06": 687.4, "PBEsol": 687.49}, "shifts": [{"from": "free ClF3's F bonded to Cl (the mean of 3 such atoms, at 693.16 eV in r²SCAN, which lie from 692.35 to 694.77)", "eV": {"r²SCAN": -5.67, "HSE06": -5.71, "PBEsol": -5.68}, "initial-state_part_in_r²SCAN_eV": -4.29, "final-state_part_in_r²SCAN_eV": -1.38}], "in_r²SCAN": {"bader_charge_without_and_with_the_hole_e": [-0.82, -0.04], "species'_gain_of_bader_electrons_with_the_hole": 0.2, "correction_for_the_hole's_images_already_included_eV": 2.9}}, {"line": "Cl 2p3/2", "atom": "Cl2", "which_is": "Cl in ClF (which has no bond to the surface), bonded to F", "atoms_like_it_with_itself": 1, "bond_lengths_ang": {"F": [1.74]}, "hydrogen_bonds": ["accepted from O, 2.24 Å from the H"], "height_over_the_clean_face's_outermost_heavy_atom_ang": 1.7, "rerun": "So r²SCAN and HSE06 were run again from r²SCAN's own ground state, which stops sooner, with less of that transfer, and those are the values here. Where a transfer is real, the first value may be the better one. PBEsol's correction for the images takes the new dipole too. At first r²SCAN gave 203.95 eV.", "doubt": "Its energy was slow to settle, as La₂O₃'s is without a hole too, and so is a little less sure.", "binding_energy_eV": {"r²SCAN": 204.83, "HSE06": 205.06, "PBEsol": 204.74}, "shifts": [{"from": "free ClF3's Cl bonded to 3 F", "eV": {"r²SCAN": -7.95, "HSE06": -8.05, "PBEsol": -7.83}, "initial-state_part_in_r²SCAN_eV": -6.27, "final-state_part_in_r²SCAN_eV": -1.68}], "in_r²SCAN": {"bader_charge_without_and_with_the_hole_e": [0.32, 0.73], "species'_gain_of_bader_electrons_with_the_hole": 0.13, "correction_for_the_hole's_images_already_included_eV": 3.28}}, {"line": "F 1s", "atom": "F3", "which_is": "F, bonded to La of the surface", "atoms_like_it_with_itself": 1, "bond_lengths_ang": {"surface La": [2.52]}, "hydrogen_bonds": ["accepted from O, 2.05 Å from the H", "accepted from O, 1.97 Å from the H"], "height_over_the_clean_face's_outermost_heavy_atom_ang": 1.0, "doubt": "Its energy was slow to settle, as La₂O₃'s is without a hole too, and so is a little less sure.", "binding_energy_eV": {"r²SCAN": 687.32, "HSE06": 687.15, "PBEsol": 687.49}, "shifts": [{"from": "free ClF3's F bonded to Cl (the mean of 3 such atoms, at 693.16 eV in r²SCAN, which lie from 692.35 to 694.77)", "eV": {"r²SCAN": -5.84, "HSE06": -5.97, "PBEsol": -5.68}, "initial-state_part_in_r²SCAN_eV": -4.15, "final-state_part_in_r²SCAN_eV": -1.69}], "in_r²SCAN": {"bader_charge_without_and_with_the_hole_e": [-0.69, -0.02], "species'_gain_of_bader_electrons_with_the_hole": 0.14, "correction_for_the_hole's_images_already_included_eV": 3.2}}, {"line": "F 1s", "atom": "F4", "which_is": "F in ClF (which has no bond to the surface), bonded to Cl", "atoms_like_it_with_itself": 1, "bond_lengths_ang": {"Cl": [1.74]}, "height_over_the_clean_face's_outermost_heavy_atom_ang": 2.1, "doubt": "Its energy was slow to settle, as La₂O₃'s is without a hole too, and so is a little less sure.", "binding_energy_eV": {"r²SCAN": 688.62, "HSE06": 688.62, "PBEsol": 688.75}, "shifts": [{"from": "free ClF3's F bonded to Cl (the mean of 3 such atoms, at 693.16 eV in r²SCAN, which lie from 692.35 to 694.77)", "eV": {"r²SCAN": -4.54, "HSE06": -4.5, "PBEsol": -4.42}, "initial-state_part_in_r²SCAN_eV": -2.86, "final-state_part_in_r²SCAN_eV": -1.68}], "in_r²SCAN": {"bader_charge_without_and_with_the_hole_e": [-0.5, 0.08], "species'_gain_of_bader_electrons_with_the_hole": 0.19, "correction_for_the_hole's_images_already_included_eV": 3.28}}, {"line": "O 1s", "atom": "O5", "which_is": "surface O bonded to 4 La", "atoms_like_it_with_itself": 1, "bond_lengths_ang": {"La": [2.41, 2.56, 2.56, 2.84]}, "height_over_the_clean_face's_outermost_heavy_atom_ang": -3.4, "doubt": "Its energy was slow to settle, as La₂O₃'s is without a hole too, and so is a little less sure.", "binding_energy_eV": {"r²SCAN": 531.8, "HSE06": 531.7, "PBEsol": 532.04}, "shifts": [{"from": "the substrate's own line", "eV": {"r²SCAN": -0.28, "HSE06": -0.31, "PBEsol": -0.3}, "initial-state_part_in_r²SCAN_eV": -0.13, "final-state_part_in_r²SCAN_eV": -0.15}], "in_r²SCAN": {"bader_charge_without_and_with_the_hole_e": [-1.4, -0.85], "correction_for_the_hole's_images_already_included_eV": 2.74}}, {"line": "O 1s", "atom": "O6", "which_is": "surface O bonded to O and 5 La", "atoms_like_it_with_itself": 1, "bond_lengths_ang": {"O": [1.46], "La": [2.46, 2.66, 2.71, 2.82, 2.88]}, "height_over_the_clean_face's_outermost_heavy_atom_ang": -3.5, "doubt": "Its energy was slow to settle, as La₂O₃'s is without a hole too, and so is a little less sure.", "binding_energy_eV": {"r²SCAN": 535.14, "HSE06": 535.16, "PBEsol": 535.31}, "shifts": [{"from": "the substrate's own line", "eV": {"r²SCAN": 3.06, "HSE06": 3.15, "PBEsol": 2.97}, "initial-state_part_in_r²SCAN_eV": 2.63, "final-state_part_in_r²SCAN_eV": 0.43}], "in_r²SCAN": {"bader_charge_without_and_with_the_hole_e": [-0.78, -0.44], "correction_for_the_hole's_images_already_included_eV": 2.74}}, {"line": "O 1s", "atom": "O7", "which_is": "surface O bonded to O and 3 La", "atoms_like_it_with_itself": 1, "bond_lengths_ang": {"O": [1.46], "La": [2.41, 2.49, 2.56]}, "height_over_the_clean_face's_outermost_heavy_atom_ang": -2.7, "doubt": "Its energy was slow to settle, as La₂O₃'s is without a hole too, and so is a little less sure.", "binding_energy_eV": {"r²SCAN": 535.01, "HSE06": 535.06, "PBEsol": 535.21}, "shifts": [{"from": "the substrate's own line", "eV": {"r²SCAN": 2.93, "HSE06": 3.05, "PBEsol": 2.87}, "initial-state_part_in_r²SCAN_eV": 2.47, "final-state_part_in_r²SCAN_eV": 0.46}], "in_r²SCAN": {"bader_charge_without_and_with_the_hole_e": [-0.72, -0.43], "correction_for_the_hole's_images_already_included_eV": 2.75}}, {"line": "O 1s", "atom": "O8", "which_is": "surface O bonded to H and 3 La", "atoms_like_it_with_itself": 1, "bond_lengths_ang": {"H": [0.97], "La": [2.43, 2.47, 3.01]}, "hydrogen_bonds": ["donated to F, 1.97 Å from the H"], "height_over_the_clean_face's_outermost_heavy_atom_ang": -0.2, "doubt": "Its energy was slow to settle, as La₂O₃'s is without a hole too, and so is a little less sure.", "binding_energy_eV": {"r²SCAN": 533.86, "HSE06": 533.77, "PBEsol": 533.94}, "shifts": [{"from": "the substrate's own line", "eV": {"r²SCAN": 1.77, "HSE06": 1.77, "PBEsol": 1.6}, "initial-state_part_in_r²SCAN_eV": 0.48, "final-state_part_in_r²SCAN_eV": 1.29}], "in_r²SCAN": {"bader_charge_without_and_with_the_hole_e": [-1.36, -0.85], "correction_for_the_hole's_images_already_included_eV": 2.97}}], "agreement_of_the_functionals": {"shifts_whose_sign_they_agree_on": 8, "shifts_whose_sign_they_disagree_on": 0, "their_mean_span": "0.15 eV, or 4% of the shifts' mean size"}, "clean_face's_top_atoms'_binding_energies_in_r²SCAN_eV": ["O bonded to H and 2 La, 0.0 Å deep: 534.17", "O bonded to H and 3 La, 0.3 Å deep: 534.66", "O bonded to 4 La, 2.4 Å deep: 532.16", "O bonded to 6 La, 3.3 Å deep: 531.82", "O bonded to 5 La, 3.2 Å deep: 531.90"], "structure": {"about": "In Å, with z along the outward normal. The atoms with lines are numbered, and the rest of the species and the slab's nearest atoms follow.", "cell_ang": [[11.786, 0.0, 0.0], [-5.893, 10.207, 0.0], [0.0, 0.0, 24.0]], "atoms": ["F1 0.00 0.00 0.00", "Cl2 0.80 -1.91 2.46", "F3 2.38 -0.77 1.75", "F4 -0.55 -2.93 2.90", "O5 -0.32 -1.94 -2.62", "O6 -2.39 1.23 -2.72", "O7 -1.16 1.09 -1.94", "O8 4.34 -2.37 0.55", "H 3.88 -1.98 1.31", "H 2.09 1.23 1.41", "H -1.72 -3.12 1.02", "H 1.52 -2.99 0.63", "H 4.19 0.33 0.86", "La -1.94 -1.03 -1.08", "H 6.62 -2.65 1.27", "La 2.18 -0.73 -0.76", "La 3.77 -4.26 -0.85", "La -4.04 0.12 -4.15", "La 5.91 -1.29 -1.01", "La -0.05 2.61 -0.32", "La -0.08 0.16 -4.07", "La -2.04 -3.19 -4.06", "La -3.68 2.57 -0.82", "La -2.12 3.59 -4.01", "O 4.12 -6.46 -1.58", "O 2.05 1.81 0.64", "O -4.06 2.47 -4.64", "La 1.83 -3.17 -4.01", "O 4.37 0.42 -0.09", "O 1.60 -3.02 -0.34", "O -2.05 -0.91 -4.81", "O 7.32 -2.41 0.65"]}, "run_times": ["the ground state of a slab in VASP, in PBEsol and then r²SCAN and then HSE06, with its answer to a field (112 atoms): 6,228 s on 16 vCPUs (AMD EPYC).", "a core hole of a slab in VASP, in PBEsol and then r²SCAN and then HSE06, 8 runs (112 atoms): 2,165 to 3,233 s each on 16 vCPUs (AMD EPYC, Intel Xeon).", "a core hole of a slab in VASP, in r²SCAN and then HSE06 (112 atoms): 2,085 s on 16 vCPUs (Intel Xeon)."]}